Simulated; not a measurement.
{"formula": "RbBa2USe5", "space_group": "Immm", "property": "band gap", "method": {"name": "HSE06, without phonons or spin–orbit coupling", "program": "our DFT code", "known_error": "We have no test on such magnets, and in our tests on four magnetic dioxides of actinides HSE06 missed the measured gap by 0.3 eV on average."}, "notes": ["Whether the gap is direct is judged in the zone of the magnetic cell, which is twice as large as the crystal's primitive cell and folds its bands.", "Spin–orbit coupling, which is left out, splits a partly filled f shell, and may change this gap markedly.", "The remaining notes are on the crystal's structure and ground state.", "A partly filled 5f shell has several states in r²SCAN, and a calculation can end in one that is up to 0.1 eV per atom above the lowest, with another gap and another ranking of the magnetic orders.", "The ground state's moments on uranium are the spins alone, without the orbital moments that spin–orbit coupling brings. The real moments on uranium, and their order, may be quite different, or they may vanish.", "r²SCAN puts the filled 5f levels of uranium too high and the empty ones too low, so the real gap may be much wider than r²SCAN's.", "r²SCAN+rVV10 can choose the wrong magnetic order, or give one to a crystal that really has none."], "structure": {"cell": {"a": 5.338, "b": 7.835, "c": 15.393}, "sites": [["Rb", "2a", 0, 0, 0], ["Ba", "4j", 0.5, 0, 0.2897], ["U", "2c", 0.5, 0.5, 0], ["Se", "2d", 0.5, 0, 0.5], ["Se", "8l", 0, 0.2371, 0.3691]], "relaxed_in": "r²SCAN+rVV10", "starting_structure": "a calculated one from the Alexandria database"}, "values": {"band_gap_eV": 1.6, "gap_type": "direct", "least_direct_gap_eV": 1.6, "band_gap_with_spin_orbit_eV": null}, "ground_state": {"method": "r²SCAN+rVV10", "program": "our DFT code", "energy_above_hull_meV_per_atom": 33, "band_gap_eV": 0.97, "band_gap_with_spin_orbit_eV": 0.78, "magnetic_order": "antiferromagnetic"}, "repeats": [{"of": "relaxation and ground state", "report": ["Where the record gives no value, any figure that this repeat has for it isn't a value either.", "VASP relaxed RbBa₂USe₅ again in r²SCAN+rVV10, from our DFT code's structure but with its own starting spins, with VASP's own PAW files and energies of the elements. Our DFT code's values are in brackets.", "It has space group Immm, with a = 5.340 Å (5.338 Å), b = 7.843 Å (7.835 Å), c = 15.395 Å (15.393 Å), and no atom shifted by more than 0.002 Å within the cell.", "Formation energy: −1.859 eV per atom (−1.848).", "Volume: 35.83 Å³ per atom (35.76).", "Gap in HSE06: 1.63 eV (1.60).", "Gap in r²SCAN+rVV10: 0.99 eV (0.97).", "Net moment: 0.00 μB per formula unit (0.00).", "Largest site moment: 1.29 μB (1.28).", "Magnetism: antiferromagnetic, with no net moment. Spins are opposed in all of the U–U pairs at 5.34 Å. The spins form alternating (110) layers, 4.4 Å apart. The pairs that Se bridges at over 140° are U–Se–U at 5.34 Å (180°), all opposed. The moments within atomic spheres, whose radii are about 0.4 of each atom's shortest bond and so grow with it, are U ±1.29, Se2 ±0.05 μB.", "This is the lowest state found from six collinear starts. On the structure relaxed from parallel spins, rougher runs with fewer k-points give the states these energies in meV per U, by the share of U–U pairs that are opposed: this order (all at 5.33 Å, all at 7.81 Å and half at 9.05 Å), −328; all at 5.33 Å, none at 7.81 Å and half at 9.05 Å, −327; none at 5.33 Å, all at 7.81 Å and half at 9.05 Å, −1.2; none at 5.33 Å, none at 7.81 Å and all at 9.05 Å, −0.6; parallel, 0. With each relaxed and with the full k-points, this state lies 11.7 meV per U below parallel spins. The list leaves out the state without moments, which lies at +366. In the list, the states at −1.2, −0.6 and 0 are metals.", "The list's differences are far larger than the final runs', so its states probably have other fillings of the orbitals, and those differences aren't couplings of the spins.", "For the gap, VASP ran HSE06 on a coarse k-mesh. Its gap is corrected by the change in our DFT code's from that mesh to the ground state's, which is −0.02 eV."], "run_times": {"this_calculation": ["The learned potential PET-OMat, finite-difference Hessian to precondition DFT's relaxation, 6 runs: from 6 s (9 atoms) to 10 s (18 atoms) on 4 vCPUs (AMD EPYC), summing to 45 s.", "Our DFT code, HSE06 single point with band energies (18 atoms, 1 k-point, bands at 2 k-points, spin-polarised): 95 s on 16 vCPUs (Intel Xeon)."]}}], "notes_on_the_results": {"notes": ["HSE06 with spin–orbit coupling isn't set up here for magnets. The change that the coupling makes in r²SCAN+rVV10 would leave a gap of 1.41 eV, but what it does to this partly filled shell there needn't hold in HSE06."]}, "run_times": {"this_property": ["Our DFT code, HSE06 single point with band energies, 2 runs (18 atoms, 18 k-points, bands at 5 k-points, spin-polarised): 10 to 15 min each on 32 vCPUs (Intel Xeon).", "Our DFT code, PBEsol+U single point, 2 runs (18 atoms, 5 k-points, spin-polarised): 40 to 50 s each on 4 vCPUs (Intel Xeon).", "Our DFT code, PBEsol+U search for the lowest filling of the orbitals (18 atoms, 5 k-points, spin-polarised, light settings): 22 s on 4 vCPUs (Intel Xeon).", "Together these used 14 vCPU-hours."]}}